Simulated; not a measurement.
{"formula": "Al2O3", "crystal": "Al2O3", "space_group": "R-3c", "property": "how much a point defect lowers the lattice thermal conductivity", "of": {"defect": "In on Al's site", "site": "12c (0, 0, 0.1482)", "charge": 0, "unpaired_electrons": 0, "guest's_distance_from_that_site_in_r²SCAN_Å": 0.15, "masses_amu": {"In": 114.8, "Al": 27.0}, "1e20_per_cm3_as_percent_of_the_atoms": 0.085}, "series": ["Defects on Al's site in Al2O3, at a charge of 0, as scatterers of heat", "In on Al's site in Al2O3, at each charge, as a scatterer of heat", "In on Al's site in different crystals, at a charge of 0, as a scatterer of heat"], "method": {"programs": "VASP 6.6.1 for the forces, phono3py 4.13 for three-phonon scattering and the Boltzmann equation, FourPhonon 1.3 for four-phonon scattering, and our own scripts for the sum over the three lowest branches, isotope scattering (by Tamura's formula), relaxations, force constants and T-matrix", "steps": ["The defect's spin and starting structure were taken from a separate search of ours in VASP, among several structures.", "It was relaxed in r²SCAN in supercells of 80 and 160 sites, and from r²SCAN's structure in HSE06 and in PBEsol in 80, each at that method's own lattice constants. Its distances and stretching constants are given for the large supercell in r²SCAN, and for the small one in the other two.", "In each of those, force constants were calculated for the guest and its first neighbours, and for any far-moved or spin-bearing atoms and their neighbours, by moves of ±0.02 Å, with symmetry used for equivalent atoms. In r²SCAN's small supercell that was done for the nearest 11 atoms, out to about the second neighbours, and every method takes the outer ones' part from there. HSE06 and PBEsol take the change from the small supercell to the large one from r²SCAN. Further out, to about 8 Å, the change in the force constants comes from the defect's strain and the pure crystal's third-order constants.", "Each phonon's rate of scattering is the T-matrix's, which holds to all orders for one defect in an endless crystal (after Mingo and others, 2010). It's averaged over the defect's orientations, multiplied by the concentration, and added to the phonon's other rates. A rate that is given for a frequency is a weighted mean over the phonons within about 12% of it, each scaled to it as the fourth power (or within about 20% and as the square, for the pure crystal's). So near a sharp resonance it can be far from the rate at that very frequency. Mass and bonds interfere, so their separate parts don't add up to the whole. A resonance here is a frequency at which one scattering channel's phase shift rises through an odd multiple of π/2, where that channel scatters as strongly as it can. It may be sharp or very broad, and is counted only if the shift goes on by at least 0.1π before it falls back. The shifts are found with the crystal's spectrum smoothed over about 0.2% of its highest frequency, so a resonance that needs a sharper feature of that spectrum, such as a flat band's edge, isn't counted. In 200 tests on coarser grids of frequencies and wavevectors, 96% gave the same result within 3%. In the others the lowest resonance moved by up to 60%, or was found on only one grid.", "The pure crystal was relaxed in each method, at 0 K and with no thermal expansion. HSE06's was relaxed in r²SCAN with the hybrid's change in the forces and stress added, as found in a supercell of 80 atoms.", "Its harmonic force constants come from moving each atom by ±0.02 Å, in r²SCAN in a supercell of 160 atoms. HSE06's and PBEsol's are those, plus the method's own difference from r²SCAN in 80 atoms. Each supercell has one k-point, away from Γ, and a cutoff of 420 eV. The dipoles' long-range part has VASP's Born charges in PBEsol, and the electronic permittivity in r²SCAN from our DFT code. It's multiplied by 1.01 in HSE06 and 0.92 in PBEsol, as fitted to their distant force constants.", "Its third- and fourth-order constants were fitted to the forces in small, randomly shaken supercells, in r²SCAN and in PBEsol. HSE06 has no fit of its own. It takes r²SCAN's, with the third order multiplied by 0.99, the ratio of the two methods' cubic forces in one shaken supercell.", "The conductivity is the lattice's alone, with three-phonon, four-phonon and natural isotope scattering, and is a mean over directions unless one is named. Relaxation times were summed over a mesh of 2,535 wavevectors, except in the three lowest branches, which our own script summed over 6,000 distinct ones that crowd towards Γ. There the three- and four-phonon rates are interpolated, with the three-phonon ones near Γ calculated on meshes two and four times as fine. For longer waves than were calculated, both are taken to fall as the square of the frequency. What the full solution of the Boltzmann equation adds to the relaxation times' result was taken from a mesh of 441 wavevectors, and the tunnelling between branches was added."], "known_error": "This method missed our pass mark against measurements at 300 K. For 11 impurities that give few free carriers, r²SCAN's added thermal resistivity is typically off by a factor of 1.6, either way, where the mark was 1.5. The worst three are off by 2.5 to 3, and the conductivity itself typically by 22%. Of 21 pairs of their samples that differ clearly, 15 are in the right order. A twelfth impurity gave no result. No oxide is in that check. The change in the force constants is cut off beyond the nearest atoms, in every method alike. Against r²SCAN's own forces for a frozen sound wave, on ten dopants, that put the bonds' part of the scattering off by about 10% in the middle of the acoustic band, and by a typical factor of 1.5 (2.7 at worst) at the lowest frequencies tested, either way. Against published calculations of 12 defects, r²SCAN's added resistivity is within 40% for nine. For three shallow dopants it's about two to four times smaller than theirs, which we haven't explained."}, "results": {"r²SCAN": {"mean_conductivity_at_300_K_W_per_m_K": {"pure": 38.8, "1e17 per cm³": 38.8, "1e18 per cm³": 38.6, "1e19 per cm³": 36.8, "1e20 per cm³": 28.8, "1e21 per cm³": 14.7}, "defects_per_cm3_that_lower_it_by": {"a tenth": 2.3e+19, "half": 4.5e+20}, "with_1e20_defects_per_cm3": {"fall_at_300_K_percent": 26, "added_thermal_resistivity_at_300_K_m_K_per_kW": 9.0, "conductivity_at_300_K_with_part_of_the_scattering_W_per_m_K": {"the change of mass alone": 30.0, "the change of the bonds alone": 35.3}, "other_conductivities_W_per_m_K": {"across c, at 300 K": {"pure": 38.9, "with_defects": 29.1}, "along c, at 300 K": {"pure": 38.7, "with_defects": 28.1}, "at 200 K": {"pure": 76.0, "with_defects": 46.7}, "at 400 K": {"pure": 26.5, "with_defects": 21.4}, "at 600 K": {"pure": 16.7, "with_defects": 14.6}, "with boundaries that limit free paths to 20 nm, at 300 K": {"pure": 13.3, "with_defects": 11.2}, "with boundaries that limit free paths to 100 nm, at 300 K": {"pure": 22.5, "with_defects": 17.0}, "with boundaries that limit free paths to 1000 nm, at 300 K": {"pure": 32.2, "with_defects": 23.1}}, "below_which_half_of_the_heat_is_carried_by_relaxation_times_at_300_K": {"frequency_THz": {"pure": 5.1}, "free_path_nm": {"pure": 53}}, "mean_scattering_rates_of_phonons_at_300_K_per_ns": {"2 THz": {"by_the_defects": 1.3, "by_their_mass_alone": 1.0, "by_their_bonds_alone": 0.16, "in_the_pure_crystal": 33}, "3 THz": {"by_the_defects": 13, "by_their_mass_alone": 8.7, "by_their_bonds_alone": 0.9, "in_the_pure_crystal": 75}, "4 THz": {"by_the_defects": 200, "by_their_mass_alone": 75, "by_their_bonds_alone": 3.2, "in_the_pure_crystal": 130}, "6 THz": {"by_the_defects": 130, "by_their_mass_alone": 160, "by_their_bonds_alone": 29, "in_the_pure_crystal": 260}, "8 THz": {"by_the_defects": 93, "by_their_mass_alone": 79, "by_their_bonds_alone": 77, "in_the_pure_crystal": 360}, "12 THz": {"by_the_defects": 110, "by_their_mass_alone": 42, "by_their_bonds_alone": 96, "in_the_pure_crystal": 350}}}, "lowest_resonance": {"frequency_THz": 4.2}, "the_guest's_neighbours": [{"to": "3 O", "distance_Å": 2.01, "stretching_constant_eV_per_Å2": 14.3}, {"to": "3 O", "distance_Å": 2.18, "stretching_constant_eV_per_Å2": 5.3}], "Al's_neighbours_in_the_pure_crystal": [{"to": "3 O", "distance_Å": 1.85, "stretching_constant_eV_per_Å2": 6.7}, {"to": "3 O", "distance_Å": 1.97, "stretching_constant_eV_per_Å2": 1.5}], "principal_stiffnesses_against_moving_that_atom_alone_eV_per_Å2": {"In": [20.8, 31.1, 31.1], "Al in the pure crystal": [20.3, 23.0, 23.0]}}, "HSE06": {"mean_conductivity_at_300_K_W_per_m_K": {"pure": 36.7, "1e17 per cm³": 36.7, "1e18 per cm³": 36.5, "1e19 per cm³": 34.9, "1e20 per cm³": 27.5, "1e21 per cm³": 14.3}, "defects_per_cm3_that_lower_it_by": {"a tenth": 2.5e+19, "half": 4.9e+20}, "with_1e20_defects_per_cm3": {"fall_at_300_K_percent": 25, "added_thermal_resistivity_at_300_K_m_K_per_kW": 9.1, "conductivity_at_300_K_with_part_of_the_scattering_W_per_m_K": {"the change of mass alone": 28.6, "the change of the bonds alone": 33.6}, "other_conductivities_W_per_m_K": {"across c, at 300 K": {"pure": 36.7, "with_defects": 27.8}, "along c, at 300 K": {"pure": 36.6, "with_defects": 26.9}, "at 200 K": {"pure": 71.3, "with_defects": 44.7}, "at 400 K": {"pure": 25.2, "with_defects": 20.5}, "at 600 K": {"pure": 15.9, "with_defects": 14.0}, "with boundaries that limit free paths to 20 nm, at 300 K": {"pure": 12.9, "with_defects": 10.9}, "with boundaries that limit free paths to 100 nm, at 300 K": {"pure": 21.5, "with_defects": 16.4}, "with boundaries that limit free paths to 1000 nm, at 300 K": {"pure": 30.5, "with_defects": 22.2}}, "below_which_half_of_the_heat_is_carried_by_relaxation_times_at_300_K": {"frequency_THz": {"pure": 5.1}, "free_path_nm": {"pure": 51}}, "mean_scattering_rates_of_phonons_at_300_K_per_ns": {"2 THz": {"by_the_defects": 1.3, "by_their_mass_alone": 1.1, "by_their_bonds_alone": 0.16, "in_the_pure_crystal": 35}, "3 THz": {"by_the_defects": 14, "by_their_mass_alone": 9.2, "by_their_bonds_alone": 0.9, "in_the_pure_crystal": 80}, "4 THz": {"by_the_defects": 200, "by_their_mass_alone": 82, "by_their_bonds_alone": 3.2, "in_the_pure_crystal": 140}, "6 THz": {"by_the_defects": 120, "by_their_mass_alone": 150, "by_their_bonds_alone": 29, "in_the_pure_crystal": 280}, "8 THz": {"by_the_defects": 92, "by_their_mass_alone": 76, "by_their_bonds_alone": 75, "in_the_pure_crystal": 380}, "12 THz": {"by_the_defects": 110, "by_their_mass_alone": 41, "by_their_bonds_alone": 96, "in_the_pure_crystal": 380}}}, "lowest_resonance": {"frequency_THz": 4.2}, "the_guest's_neighbours": [{"to": "3 O", "distance_Å": 2.0, "stretching_constant_eV_per_Å2": 14.4}, {"to": "3 O", "distance_Å": 2.18, "stretching_constant_eV_per_Å2": 5.2}], "Al's_neighbours_in_the_pure_crystal": [{"to": "3 O", "distance_Å": 1.85, "stretching_constant_eV_per_Å2": 6.4}, {"to": "3 O", "distance_Å": 1.97, "stretching_constant_eV_per_Å2": 1.4}], "principal_stiffnesses_against_moving_that_atom_alone_eV_per_Å2": {"In": [20.9, 30.9, 30.9], "Al in the pure crystal": [19.9, 22.7, 22.7]}}, "PBEsol": {"mean_conductivity_at_300_K_W_per_m_K": {"pure": 35.9, "1e17 per cm³": 35.9, "1e18 per cm³": 35.7, "1e19 per cm³": 34.1, "1e20 per cm³": 26.9, "1e21 per cm³": 14.0}, "defects_per_cm3_that_lower_it_by": {"a tenth": 2.4e+19, "half": 4.8e+20}, "with_1e20_defects_per_cm3": {"fall_at_300_K_percent": 25, "added_thermal_resistivity_at_300_K_m_K_per_kW": 9.4, "conductivity_at_300_K_with_part_of_the_scattering_W_per_m_K": {"the change of mass alone": 28.0, "the change of the bonds alone": 32.9}, "other_conductivities_W_per_m_K": {"across c, at 300 K": {"pure": 36.1, "with_defects": 27.3}, "along c, at 300 K": {"pure": 35.5, "with_defects": 26.0}, "at 200 K": {"pure": 69.5, "with_defects": 43.5}, "at 400 K": {"pure": 24.7, "with_defects": 20.0}, "at 600 K": {"pure": 15.6, "with_defects": 13.6}, "with boundaries that limit free paths to 20 nm, at 300 K": {"pure": 12.7, "with_defects": 10.8}, "with boundaries that limit free paths to 100 nm, at 300 K": {"pure": 21.2, "with_defects": 16.1}, "with boundaries that limit free paths to 1000 nm, at 300 K": {"pure": 29.9, "with_defects": 21.8}}, "below_which_half_of_the_heat_is_carried_by_relaxation_times_at_300_K": {"frequency_THz": {"pure": 5.0}, "free_path_nm": {"pure": 49}}, "mean_scattering_rates_of_phonons_at_300_K_per_ns": {"2 THz": {"by_the_defects": 1.5, "by_their_mass_alone": 1.2, "by_their_bonds_alone": 0.16, "in_the_pure_crystal": 36}, "3 THz": {"by_the_defects": 18, "by_their_mass_alone": 11, "by_their_bonds_alone": 0.93, "in_the_pure_crystal": 81}, "4 THz": {"by_the_defects": 260, "by_their_mass_alone": 100, "by_their_bonds_alone": 3.4, "in_the_pure_crystal": 140}, "6 THz": {"by_the_defects": 110, "by_their_mass_alone": 130, "by_their_bonds_alone": 36, "in_the_pure_crystal": 280}, "8 THz": {"by_the_defects": 88, "by_their_mass_alone": 72, "by_their_bonds_alone": 74, "in_the_pure_crystal": 360}, "12 THz": {"by_the_defects": 110, "by_their_mass_alone": 38, "by_their_bonds_alone": 90, "in_the_pure_crystal": 380}}}, "lowest_resonance": {"frequency_THz": 4.1}, "the_guest's_neighbours": [{"to": "3 O", "distance_Å": 2.01, "stretching_constant_eV_per_Å2": 13.6}, {"to": "3 O", "distance_Å": 2.19, "stretching_constant_eV_per_Å2": 4.9}], "Al's_neighbours_in_the_pure_crystal": [{"to": "3 O", "distance_Å": 1.86, "stretching_constant_eV_per_Å2": 6.4}, {"to": "3 O", "distance_Å": 1.97, "stretching_constant_eV_per_Å2": 1.6}], "principal_stiffnesses_against_moving_that_atom_alone_eV_per_Å2": {"In": [19.2, 29.0, 29.0], "Al in the pure crystal": [19.0, 21.7, 21.7]}}}, "agreement": "At 300 K, 1e20 of these defects per cm³ lower the mean conductivity by 26% in r²SCAN, 25% in HSE06 and 25% in PBEsol. So the methods agree closely on the added resistivity, whose largest value is 1.04 times the smallest. Beside that of the Al that it replaces, the guest's mean stiffness is 25% higher in r²SCAN, 27% higher in HSE06 and 24% higher in PBEsol. In every method the change of mass alone scatters more than that of the bonds. The lowest resonance is at 4.2 THz in r²SCAN, 4.2 THz in HSE06 and 4.1 THz in PBEsol.", "structure": {"host": {"cell_in_Å": {"r²SCAN": {"a": 4.754, "c": 12.98}, "HSE06": {"a": 4.751, "c": 12.973}, "PBEsol": {"a": 4.773, "c": 13.008}}, "sites_in_r²SCAN": [["Al", "12c", 0.0, 0.0, 0.1482], ["O", "18e", 0.3063, 0.0, 0.25]], "starting_structure": "a measured one from the Crystallography Open Database"}, "the_guest's_place_in_r²SCAN_as_fractions_of_the_cell": [0.0, 0.0, 0.136], "nearby_atoms_in_r²SCAN_in_Å_from_the_guest_with_x_along_a_and_y_in_the_plane_of_a_and_b": [["In", 0.0, 0.0, 0.0], ["O", 1.04, 1.56, -0.73], ["O", -1.87, 0.12, -0.73], ["O", 0.83, -1.68, -0.73], ["O", 1.53, 0.05, 1.56], ["O", -0.8, 1.3, 1.56], ["O", -0.72, -1.35, 1.56], ["Al", 0.0, 0.0, 2.81], ["Al", -2.43, 1.39, 0.65], ["Al", 0.01, -2.8, 0.65], ["Al", 2.42, 1.41, 0.65]]}, "notes": {"on all the methods": ["These values are for this defect alone, spread at random, with no clusters or precipitates. The higher concentrations may be far more than the crystal can dissolve.", "Spin–orbit coupling is left out.", "In r²SCAN, the added resistivity at 1e20 per cm³ changes by 0.33% without the finest mesh of wavevectors, by relaxation times, and by 0.3% if the second neighbours' own force constants come from the strain alone.", "One of the pure crystal's shear moduli can be found from its long waves in two ways, which elasticity requires to agree. As speeds of sound, they differ by 7% in r²SCAN, probably from errors in the supercell's most distant force constants. ", "The pure crystal's own force constants and scattering rates were calculated once beforehand, in 304 core-hours, which the runs below leave out."]}, "run_times": ["r²SCAN relaxation in VASP, 2 runs (80 to 160 atoms): 312 to 709 s each on 16 vCPUs (AMD EPYC, Intel Xeon).", "r²SCAN force constants in VASP, 3 runs (80 to 160 atoms): 1,344 to 1,880 s each on 16 vCPUs (AMD EPYC).", "the change in the force constants, and the supercell's stability, 4 runs: 1 to 2 s each on 4 vCPUs (AMD EPYC).", "the T-matrix, and the Boltzmann equation in phono3py, 3 runs: 199 to 276 s each on 16 vCPUs (AMD EPYC, Intel Xeon).", "the scattering's phase shifts, for any resonances, 3 runs: 85 to 88 s each on 16 vCPUs (AMD EPYC).", "HSE06 relaxation in VASP (80 atoms): 548 s on 16 vCPUs (AMD EPYC).", "HSE06 force constants in VASP (80 atoms): 4,153 s on 16 vCPUs (AMD EPYC).", "PBEsol relaxation in VASP (80 atoms): 47 s on 16 vCPUs (Intel Xeon).", "PBEsol force constants in VASP (80 atoms): 648 s on 16 vCPUs (AMD EPYC)."]}